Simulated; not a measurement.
{"formula": "NiFe2O4", "space_group": "Imma", "property": "the optical frequencies, with the atoms that move in each", "method": {"name": "lattice dynamics at Γ, starting from the crystal as relaxed in r²SCAN", "program": "our DFT code", "run_in": "r²SCAN", "as_run": ["Our DFT code calculated the vibrations at Γ from displacements in r²SCAN, for the relaxed crystal, in its magnetic order."], "in_general": "The harmonic frequencies at the zone centre of the primitive cell are calculated in the ground state's own method and magnetic order, for a metal or an insulator. They leave out the longitudinal shift, anharmonicity and the rest of the zone, so they can't show that a crystal is stable. Against 15 or more crystals' measurements, r²SCAN's and HSE06's highest frequency was typically 2 or 3% off, more if soft. Our DFT code gives the force constants, or VASP the forces on displaced atoms, from which our own scripts take them. The scripts impose the crystal's symmetry and the acoustic sum rule, and find the modes.", "caveats": ["The real crystal is a cubic inverse spinel, with Ni and Fe mixed on the octahedral sites. This is an ordered model of it, in Imma, whose a and b axes lie at 45° to the cube's."]}, "notes": ["Our DFT code calculated the vibrations at Γ from displacements in r²SCAN, for the relaxed crystal, in its magnetic order."], "structure": {"cell": {"a": 5.886, "b": 5.885, "c": 8.264}, "sites": [["Ni", "4a", 0, 0, 0], ["Fe", "4c", 0.25, 0.25, 0.25], ["Fe", "4e", 0, 0.25, 0.6223], ["O", "8h", 0, 0.0136, 0.2479], ["O", "8i", 0.2403, 0.25, 0.0083]], "relaxed_in": "r²SCAN", "starting_structure": "a calculated one from the Materials Project"}, "values": {"lowest_optical_vibration_at_Γ_in_cm⁻¹": 136, "highest_vibration_at_Γ_without_the_longitudinal_shift_in_cm⁻¹": 674}, "notes_on_the_results": {"notes": ["Optical vibrations at Γ in cm⁻¹, each with the element that has the largest share of its kinetic energy: 136 (84% Fe), 140 (69% Fe), 146 (91% Fe), 159 (62% Ni), 168 (56% Ni), 197 (54% Fe), 204 (77% Ni), 206 (78% Fe), 210 (79% Fe), 216 (79% Fe), 217 (54% Ni), 309 (99% O), 310 (70% O), 315 (100% O), 323 (99% O), 326 (100% O), 331 (99% O), 334 (55% Ni), 334 (52% Fe), 339 (80% Fe), 360 (80% Fe), 364 (72% O), 365 (70% O), 378 (88% O), 392 (82% O), 393 (83% O), 456 (91% O), 462 (99% O), 467 (91% O), 468 (98% O), 475 (88% O), 547 (85% O), 560 (86% O), 566 (89% O), 570 (86% O), 575 (89% O), 595 (90% O), 664 (98% O), 674 (100% O). In a polar crystal these are the transverse frequencies.", "Each element's frequency in cm⁻¹, if one of its atoms moved in every primitive cell, all in step, with the other atoms held, as a root mean square over sites and directions: Ni 248, Fe 273 and O 449. The root mean square of all the frequencies at Γ, with the three acoustic ones as zero, is 381 cm⁻¹."]}, "run_times": {"this_calculation": ["Our DFT code, r²SCAN finite-difference Γ-point phonons with their ground state (14 atoms, 180 k-points, spin-polarised): 14 min on 16 vCPUs (Intel Xeon)."]}}